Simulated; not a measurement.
{"formula": "AgAlSe2", "space_group": "P-4m2", "property": "electronic permittivity and Born charges", "method": {"name": "HSE06 perturbation theory, with the ions held, on the structure from r²SCAN+rVV10", "program": "dft", "known_error": "In our tests of HSE06 on 19 crystals without moments, the electronic permittivity was typically 2% from the measured one, and at worst 35% too low."}, "notes": ["The indices and the reflectance, at normal incidence, hold well below the gap and above the vibrations, and the polarisability is by Clausius and Mossotti's relation. A single permittivity is a mean over directions, and the single index and the reflectance follow from the mean electronic permittivity. The principal indices are listed lowest first, and the birefringence is their spread.", "Tensors have x along a and y in the plane of a and b, and a Born tensor is that of the atom at its site's listed position, with a row for each direction of the field.", "The structure's stability wasn't tested in HSE06.", "The remaining notes are on the crystal's structure and ground state.", "r²SCAN+rVV10 puts Cu's and Ag's filled d levels too high, so such a compound's gap is typically 0.6 to 1.1 eV too narrow, and can close."], "caution": "Some of these results are doubtful; see the notes after them.", "values": {"electronic_permittivity": 5.83, "refractive_index": 2.41, "principal_refractive_indices": [2.384, 2.384, 2.474], "birefringence": 0.09, "reflectance_below_the_gap": 0.172, "electronic_polarisability_Å3_per_formula_unit": 14.3, "electronic_permittivity_tensor": [[5.68, 0, 0], [0, 5.68, 0], [0, 0, 6.12]], "born_charges_e": [{"site": "Ag", "mean": 1.12, "tensor": [[0.98, 0, 0], [0, 0.98, 0], [0, 0, 1.39]]}, {"site": "Al", "mean": 2.48, "tensor": [[2.7, 0, 0], [0, 2.7, 0], [0, 0, 2.06]]}, {"site": "Se", "mean": -1.8, "tensor": [[-2.42, 0, 0], [0, -1.26, 0], [0, 0, -1.72]]}]}, "measured": ["Measured on AgAlSe2 (chalcopyrite, I-42d): refractive index 2.47."], "structure": {"cell": {"a": 3.921, "c": 6.309}, "sites": [["Ag", "1a", 0, 0, 0], ["Al", "1c", 0.5, 0.5, 0.5], ["Se", "2g", 0, 0.5, 0.2788]], "relaxed_in": "r²SCAN+rVV10", "starting_structure": "a calculated one from the Alexandria database"}, "ground_state": {"method": "r²SCAN+rVV10", "program": "dft", "energy_above_hull_meV_per_atom": 36, "magnetic_order": "none"}, "notes_on_the_results": {"notes": ["Where the gap without exact exchange is narrow or closed, as it is here, HSE06's electronic permittivity can be far off.", "The remaining notes are on the crystal's structure and ground state.", "The crystal lies 36 meV per atom above another structure of this formula, a measured one (COD 1509160) in space group I-42d."]}, "run_times": {"this_property": ["HSE06 single point (4 atoms, 96 k-points): 10 s on 16 vCPUs (AMD EPYC).", "HSE06 DFPT permittivity and Born charges with their ground state (4 atoms, 96 k-points, 1,152-point k-mesh for the field's response in a reduced basis, 1,568-point k-mesh for the sum of the electric susceptibility, 18-point k-mesh for the exact exchange in that response): 5.9 min on 16 vCPUs (AMD EPYC).", "Together these used 97 vCPU-minutes."]}}